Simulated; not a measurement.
{"series": "The ions of TaCl₃₋ₙ(OMe)ₙ, in the gas", "what_changes": "the number of Cl ligands that OMe replaces, n", "about": "These values are gathered from the members' own records, and the series may have further members that aren't given here. A pair of members is compared in the methods that have both. The methods disagree on it if two put it in opposite orders, each by more than any stated margin, and it's otherwise too close to tell if one is within that margin. Signs are counted likewise. A percentage is null where the mean size is within the margin. Agreement between methods doesn't show that they're right.", "quantities": [{"quantity": "the vertical ionisation energy, in eV", "methods_and_checks": ["Single points in PySCF, in a triple-zeta basis with diffuse functions (quadruple zeta for CCSD(T)), on ωB97X-D3(BJ) structures, with a shared spin–orbit shift and, unless the value is vertical, zero-point energy. A member may never have been made. The check that follows covers only the members that are marked as within it. On 24 measured vertical ionisation energies of transition metals' compounds (d⁰ and d¹⁰ halides and oxides, metallocenes and two carbonyls), ωB97M-V is off by a mean of 0.22 eV (2.3%), which passes the limit of 5% that was set beforehand, as do its trends."], "members": [{"member": "TaCl3", "note": "The methods disagree on the spin of TaCl3: the triplet is lower in PBE0-D3(BJ), by up to 0.03 eV. The relaxed TaCl3 is taken as the singlet in every method. In ωB97M-V, TaCl3 is a mixture of spins (⟨S²⟩ is 0.43, against 0.00 for a pure singlet), and no energy is corrected for that.", "ωB97M-V": 7.82, "PBE0-D3(BJ)": 7.65, "r²SCAN-D4": 7.6, "B2GP-PLYP-D3(BJ)": 7.61, "CCSD(T)": 7.68}, {"member": "TaCl2(OMe)", "note": "In ωB97M-V, TaCl2(OMe) is a mixture of spins (⟨S²⟩ is 0.26, against 0.00 for a pure singlet), and no energy is corrected for that.", "ωB97M-V": 7.1, "PBE0-D3(BJ)": 6.92, "r²SCAN-D4": 6.87, "B2GP-PLYP-D3(BJ)": 6.89, "CCSD(T)": 7.0}, {"member": "Ta(OMe)3", "ωB97M-V": 5.9, "PBE0-D3(BJ)": 5.7, "r²SCAN-D4": 5.58, "B2GP-PLYP-D3(BJ)": 5.75, "CCSD(T)": 5.87}], "agreement": {"margin": 0.05, "all methods": {"on_each_member's_sign": {"agree": 3, "disagree": 0}, "on_each_pair's_order": {"agree": 3, "disagree": 0}}, "PBE0-D3(BJ) against ωB97M-V": {"on_each_member's_sign": {"agree": 3, "disagree": 0}, "on_each_pair's_order": {"agree": 3, "disagree": 0}, "mean_difference": -0.183, "mean_absolute_difference_as_percent_of_the_mean_size": 2.6, "mean_absolute_difference_in_changes_between_members_as_percent_of_their_mean_size": 1.6}, "r²SCAN-D4 against ωB97M-V": {"on_each_member's_sign": {"agree": 3, "disagree": 0}, "on_each_pair's_order": {"agree": 3, "disagree": 0}, "mean_difference": -0.257, "mean_absolute_difference_as_percent_of_the_mean_size": 3.7, "mean_absolute_difference_in_changes_between_members_as_percent_of_their_mean_size": 5.2}, "B2GP-PLYP-D3(BJ) against ωB97M-V": {"on_each_member's_sign": {"agree": 3, "disagree": 0}, "on_each_pair's_order": {"agree": 3, "disagree": 0}, "mean_difference": -0.19, "mean_absolute_difference_as_percent_of_the_mean_size": 2.7, "mean_absolute_difference_in_changes_between_members_as_percent_of_their_mean_size": 3.1}, "CCSD(T) against ωB97M-V": {"on_each_member's_sign": {"agree": 3, "disagree": 0}, "on_each_pair's_order": {"agree": 3, "disagree": 0}, "mean_difference": -0.09, "mean_absolute_difference_as_percent_of_the_mean_size": 1.3, "mean_absolute_difference_in_changes_between_members_as_percent_of_their_mean_size": 5.7}}}, {"quantity": "the adiabatic ionisation energy, in eV", "methods_and_checks": ["Single points in PySCF, in a triple-zeta basis with diffuse functions (quadruple zeta for CCSD(T)), on ωB97X-D3(BJ) structures, with a shared spin–orbit shift and, unless the value is vertical, zero-point energy. A member may never have been made. Each ion has the lowest form that any start reached. Other isomers weren't searched for, and may lie lower. The check that follows covers only the members that are marked as within it. On 23 measured adiabatic ionisation energies of transition metals' compounds (small oxides, carbonyls, Cp compounds and three monofluorides), ωB97M-V is off by a mean of 0.22 eV (2.9%), which passes the limit of 5% that was set beforehand, as do its trends."], "members": [{"member": "TaCl3", "note": "The methods disagree on the spin of TaCl3: the triplet is lower in PBE0-D3(BJ), by up to 0.03 eV. The relaxed TaCl3 is taken as the singlet in every method. In ωB97M-V, TaCl3 is a mixture of spins (⟨S²⟩ is 0.43, against 0.00 for a pure singlet), and no energy is corrected for that.", "ωB97M-V": 7.69, "PBE0-D3(BJ)": 7.52, "r²SCAN-D4": 7.49, "B2GP-PLYP-D3(BJ)": 7.5, "CCSD(T)": 7.59}, {"member": "TaCl2(OMe)", "note": "In ωB97M-V, TaCl2(OMe) is a mixture of spins (⟨S²⟩ is 0.26, against 0.00 for a pure singlet), and no energy is corrected for that.", "ωB97M-V": 6.98, "PBE0-D3(BJ)": 6.81, "r²SCAN-D4": 6.76, "B2GP-PLYP-D3(BJ)": 6.78, "CCSD(T)": 6.91}, {"member": "Ta(OMe)3", "ωB97M-V": 5.8, "PBE0-D3(BJ)": 5.62, "r²SCAN-D4": 5.5, "B2GP-PLYP-D3(BJ)": 5.66, "CCSD(T)": 5.78}], "agreement": {"margin": 0.05, "all methods": {"on_each_member's_sign": {"agree": 3, "disagree": 0}, "on_each_pair's_order": {"agree": 3, "disagree": 0}}, "PBE0-D3(BJ) against ωB97M-V": {"on_each_member's_sign": {"agree": 3, "disagree": 0}, "on_each_pair's_order": {"agree": 3, "disagree": 0}, "mean_difference": -0.173, "mean_absolute_difference_as_percent_of_the_mean_size": 2.5, "mean_absolute_difference_in_changes_between_members_as_percent_of_their_mean_size": 0.5}, "r²SCAN-D4 against ωB97M-V": {"on_each_member's_sign": {"agree": 3, "disagree": 0}, "on_each_pair's_order": {"agree": 3, "disagree": 0}, "mean_difference": -0.24, "mean_absolute_difference_as_percent_of_the_mean_size": 3.5, "mean_absolute_difference_in_changes_between_members_as_percent_of_their_mean_size": 5.3}, "B2GP-PLYP-D3(BJ) against ωB97M-V": {"on_each_member's_sign": {"agree": 3, "disagree": 0}, "on_each_pair's_order": {"agree": 3, "disagree": 0}, "mean_difference": -0.177, "mean_absolute_difference_as_percent_of_the_mean_size": 2.6, "mean_absolute_difference_in_changes_between_members_as_percent_of_their_mean_size": 3.2}, "CCSD(T) against ωB97M-V": {"on_each_member's_sign": {"agree": 3, "disagree": 0}, "on_each_pair's_order": {"agree": 3, "disagree": 0}, "mean_difference": -0.0633, "mean_absolute_difference_as_percent_of_the_mean_size": 0.9, "mean_absolute_difference_in_changes_between_members_as_percent_of_their_mean_size": 4.2}}}, {"quantity": "the adiabatic electron affinity, in eV", "methods_and_checks": ["Single points in PySCF, in a triple-zeta basis with diffuse functions (quadruple zeta for CCSD(T)), on ωB97X-D3(BJ) structures, with a shared spin–orbit shift and, unless the value is vertical, zero-point energy. A member may never have been made. Each ion has the lowest form that any start reached. Other isomers weren't searched for, and may lie lower. The check that follows covers only the members that are marked as within it. On 36 measured adiabatic electron affinities of transition metals' compounds (mostly oxides and carbonyls, with only two halides), ωB97M-V is off by a mean of 0.20 eV (9.8%), which passes the limit of 12% that was set beforehand, as do its trends."], "members": [{"member": "TaCl3", "note": "The methods disagree on the spin of TaCl3: the triplet is lower in PBE0-D3(BJ), by up to 0.03 eV. The relaxed TaCl3 is taken as the singlet in every method. In ωB97M-V, TaCl3 is a mixture of spins (⟨S²⟩ is 0.43, against 0.00 for a pure singlet), and no energy is corrected for that. Its own record has more doubts.", "ωB97M-V": 1.27, "PBE0-D3(BJ)": 1.42, "r²SCAN-D4": 1.28, "B2GP-PLYP-D3(BJ)": 1.24, "CCSD(T)": 1.3}, {"member": "TaCl2(OMe)", "note": "In ωB97M-V, TaCl2(OMe) is a mixture of spins (⟨S²⟩ is 0.26, against 0.00 for a pure singlet), and no energy is corrected for that."}, {"member": "Ta(OMe)3", "note": "In ωB97M-V the anion lies above the neutral and a free electron, so it's at best metastable. In the reference determinant of B2GP-PLYP-D3(BJ), Ta(OMe)3⁻ is a mixture of spins (⟨S²⟩ is 1.07, against 0.75 for a pure doublet), which makes B2GP-PLYP-D3(BJ) less sure."}]}, {"quantity": "the peak of the total cross section for ionisation by electrons, in Å²", "methods_and_checks": ["The binary-encounter-Bethe (BEB) model, on PySCF's Hartree–Fock orbitals with its threshold moved to DFT's ionisation energy, or on G₀W₀'s levels from ωB97X-D3(BJ). Both have core potentials beyond Ne. On 1 measured peak cross section of a transition metal's compound, BEB on Hartree–Fock's levels is off by 0.30 Å² (2.0%), but that is too few to judge."], "members": [{"member": "TaCl3", "note": "The methods disagree on the spin of TaCl3: the triplet is lower in PBE0-D3(BJ), by up to 0.03 eV. The relaxed TaCl3 is taken as the singlet in every method. In ωB97M-V, TaCl3 is a mixture of spins (⟨S²⟩ is 0.43, against 0.00 for a pure singlet), and no energy is corrected for that.", "BEB on Hartree–Fock's levels": 13.6, "BEB on G₀W₀'s levels": 15.2}, {"member": "TaCl2(OMe)", "note": "In ωB97M-V, TaCl2(OMe) is a mixture of spins (⟨S²⟩ is 0.26, against 0.00 for a pure singlet), and no energy is corrected for that.", "BEB on Hartree–Fock's levels": 15.2, "BEB on G₀W₀'s levels": 17.1}, {"member": "Ta(OMe)3", "BEB on Hartree–Fock's levels": 18.4, "BEB on G₀W₀'s levels": 21.2}], "agreement": {"BEB on G₀W₀'s levels against BEB on Hartree–Fock's levels": {"on_each_member's_sign": {"agree": 3, "disagree": 0}, "on_each_pair's_order": {"agree": 3, "disagree": 0}, "mean_difference": 2.1, "mean_absolute_difference_as_percent_of_the_mean_size": 13.3, "mean_absolute_difference_in_changes_between_members_as_percent_of_their_mean_size": 25.0}}}, {"quantity": "the mean static electronic polarisability, in Å³", "methods_and_checks": ["ωB97M-V without its VV10 term, in PySCF, with all electrons in x2c-TZVPPall and diffuse functions. The polarisability is the electronic part alone, from the dipole in small static fields. The check that follows covers only the members that are marked as within it. On 16 measured polarisabilities (of hydrides, halides, three metallocenes and OsO4), ωB97M-V is off by a mean of 0.31 Å³ (3.6%), which passes the limit of 6% that was set beforehand, as do its trends."], "members": [{"member": "TaCl3", "note": "The methods disagree on the spin of TaCl3: the triplet is lower in PBE0-D3(BJ), by up to 0.03 eV. The relaxed TaCl3 is taken as the singlet in every method. In ωB97M-V, TaCl3 is a mixture of spins (⟨S²⟩ is 0.43, against 0.00 for a pure singlet), and no energy is corrected for that.", "ωB97M-V": 13.2}, {"member": "TaCl2(OMe)", "note": "In ωB97M-V, TaCl2(OMe) is a mixture of spins (⟨S²⟩ is 0.26, against 0.00 for a pure singlet), and no energy is corrected for that.", "ωB97M-V": 14.2}, {"member": "Ta(OMe)3", "ωB97M-V": 17.2}]}]}